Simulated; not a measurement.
{"formula": "BaAl2GeO6", "space_group": "C2/c", "property": "Bader charges", "method": {"name": "r²SCAN, with Bader's analysis of the density", "program": "our DFT code", "known_error": "In our tests on over 100 crystals, our DFT code's and VASP's mean charges of an element differed by 0.01 e in the median, and by about 0.3 e at most, in perchlorates, where our DFT code's match a calculation with all the electrons."}, "notes": ["Sites are numbered by element in the order of the structure's list, and are given only where an element's atoms differ by 0.05 e or more.", "A Bader charge is not an oxidation state: in a salt it's usually smaller, and in an alloy it also counts how the atoms share the space.", "Our own script averages the atoms' charges, and gives any maximum of the density on a bond between two like atoms of a non-metal or metalloid to those atoms.", "The remaining notes are on the crystal's structure and ground state.", "The gap in r²SCAN is typically 20 to 30% too narrow, by our tests."], "values": {"mean_charges_e": {"Ba": 1.64, "Al": 2.57, "Ge": 2.47, "O": -1.54}, "charges_of_unlike_sites_e": {"O1": -1.45, "O2": -1.5, "O3": -1.68}, "mean_basin_volumes_Å3": {"Ba": 24.1, "Al": 3.6, "Ge": 7.5, "O": 17.0}}, "structure": {"cell": {"a": 8.97, "b": 11.464, "c": 5.766, "beta": 108.39}, "sites": [["Ba", "4e", 0, 0.1568, 0.25], ["Al", "8f", 0.2409, 0.4242, 0.1517], ["Ge", "4e", 0, 0.7031, 0.25], ["O", "8f", 0.0478, 0.3709, 0.026], ["O", "8f", 0.1532, 0.2056, 0.7321], ["O", "8f", 0.2019, 0.0135, 0.0861]], "relaxed_in": "r²SCAN", "starting_structure": "a calculated one from the Alexandria database"}, "ground_state": {"method": "r²SCAN", "program": "our DFT code", "energy_above_hull_meV_per_atom": 54, "magnetic_order": "none"}, "run_times": {"this_property": ["Our DFT code, r²SCAN single point with Bader charges (20 atoms, 150 k-points): 14 s on 16 vCPUs (AMD EPYC)."]}}